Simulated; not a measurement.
{"reaction": "BH2(OEt) → BH2 + OEt", "what": "Loss of OEt from ethoxyborane as a radical, in the gas", "ligands": {"OEt": "ethoxo"}, "about": "Each species is calculated as one uncharged molecule in vacuum, in its lowest form found, whatever its form in a real solid, liquid or vapour. Molecules are chosen to fill series, and some have never been made.", "series": ["Loss of OEt from MH2(OEt) as a radical, in the gas", "Loss of X from BH2X as a radical, in the gas", "Loss of OEt from B(OEt)Z2 as a radical, in the gas"], "method": {"program": "The DFT code, in Gaussian basis sets, with all electrons and scalar relativity (X2C).", "structures": "Shapes, conformers and spins were searched with the learned potential OrbMol-v2. The lowest few of each spin were then relaxed in PBE0-D3(BJ), which also gave the harmonic vibrations. That used x2c-TZVPPall on C and H, and the energies' basis on other atoms.", "energies": "Single points on those structures, each with a search for lower electronic states, in x2c-TZVPPall (quadruple zeta from K on) with added diffuse functions, and with no counterpoise correction. Open shells are unrestricted, and so is a singlet where that lowers it. Each species has the spin that is lowest in ωB97M-V, which is the main method. ωB97M(2) is a double hybrid.", "CCSD(T)": "On restricted Hartree–Fock orbitals, in x2c-TZVPPall, plus MP2's change on going to x2c-QZVPPall with added diffuse functions. Hf to Hg instead have cc-pwCVTZ-PP and cc-pwCVQZ-PP, with core potentials. The valence is correlated, with any shells just under it, and the rest is frozen. It isn't extrapolated to a complete basis.", "thermal_terms": "An ideal gas at 1 bar, of rigid rotors with PBE0-D3(BJ)'s unscaled harmonic vibrations. The entropy of modes under about 100 cm⁻¹ is damped by Grimme's formula. Only one conformer counts, so entropies and free energies of floppy molecules are rough. All the methods share these terms, and the spin–orbit shift.", "charges_and_bond_orders": "Intrinsic charges and spin populations come from the DFT code's own form of intrinsic atomic orbitals, and bond orders are Wiberg–Mayer indices in similar orbitals.", "spin_orbit_coupling": "Only degenerate radicals' first-order lowering is counted, from their PBE0 orbitals, or for a free atom from the DFT code's built-in PBE atom."}, "check_against_measurements": "This reaction counts as unchecked, as the check had too few cases like it. On 36 measured main-group bond enthalpies (nearly all to H, halogens or alkyls, and none of them to Ga or In), ωB97M-V is off by a mean of 10 kJ/mol (3.1%), and passes the marks that were set beforehand.", "check_of_the_search": "Of 139 random reactions that were searched again, with 2.5 times the effort and other random starts, 0 of 263 species and 2 of 32 saddles came out over 4 kJ/mol lower. The largest fall in a barrier was 41 kJ/mol (13%). The reaction enthalpies moved by a mean of 0.1 kJ/mol (0.04%). That leaves out 1 whose repeat hadn't ended.", "products_less_reactants": {"enthalpy_at_298_K_kJ_per_mol": {"ωB97M-V": 587.4, "PBE0-D3(BJ)": 566.3, "r²SCAN-D4": 554.3, "ωB97M(2)": 590.2, "CCSD(T)": 588.4}, "agreement": "The 5 values agree on its sign. They span 36 kJ/mol, or 6% of ωB97M-V's.", "its_parts_kJ_per_mol": {"ωB97M-V electronic energy": 615.2, "spin–orbit shift": 0.0, "PBE0-D3(BJ) zero-point energy": -35.5, "heating to 298 K": 7.7}, "PBE0-D3(BJ)_entropy_at_298_K_J_per_mol_K": 170, "ωB97M-V_Gibbs_energy_at_1_bar_kJ_per_mol": {"298 K": 537, "500 K": 501, "700 K": 465}, "D3(BJ)_dispersion's_part_of_PBE0's_value_kJ_per_mol": 4.3}, "the_broken_bond_in_PBE0-D3(BJ)": {"ligand": "OEt", "distances_Å": {"B–O": 1.338}, "bond_order": 1.31, "relaxed_force_constant_N_per_m": 709, "ligand's_intrinsic_charge_e": -0.13, "ligand's_Bader_charge_e": -0.77, "electronic_energy_to_part_the_unrelaxed_fragments_kJ_per_mol": 604, "their_relaxation_afterwards_kJ_per_mol": {"the rest": -2, "the ligand": -9}}, "ceilings_on_the_rate": {"method": "A rough ceiling, as no path was searched: the equilibrium constant, times the rate at which the two products would rejoin if every collision of hard spheres 5 Å across did so, and at most kT/h. A barrier to rejoining, a change of spin or the need to line up makes the real rate lower, perhaps by powers of ten. It's the forward rate alone, in the high-pressure limit, so a small molecule at a reactor's pressure can be far slower, and a surface far faster. The rates aren't checked against measurements, and an error of 10 kJ/mol changes one 8-fold at 300 °C. The methods share their entropies, whose error can be tenfold too, and isn't in the spread.", "200 °C": {"log10_of_the_rate_per_s": {"ωB97M-V": -45.7, "PBE0-D3(BJ)": -43.4, "r²SCAN-D4": -42.1, "ωB97M(2)": -46.1, "CCSD(T)": -45.9}, "spread_across_methods_in_powers_of_ten": 4.0, "in_ωB97M-V": {"set_by": "the products' parting", "ΔH_kJ_per_mol": 589, "log10_of_the_prefactor_of_exp(−ΔH/RT)_per_s": 19.3}}, "300 °C": {"log10_of_the_rate_per_s": {"ωB97M-V": -34.4, "PBE0-D3(BJ)": -32.5, "r²SCAN-D4": -31.4, "ωB97M(2)": -34.7, "CCSD(T)": -34.5}, "spread_across_methods_in_powers_of_ten": 3.3, "in_ωB97M-V": {"set_by": "the products' parting", "ΔH_kJ_per_mol": 590, "log10_of_the_prefactor_of_exp(−ΔH/RT)_per_s": 19.4}}, "400 °C": {"log10_of_the_rate_per_s": {"ωB97M-V": -26.4, "PBE0-D3(BJ)": -24.8, "r²SCAN-D4": -23.9, "ωB97M(2)": -26.7, "CCSD(T)": -26.5}, "spread_across_methods_in_powers_of_ten": 2.8, "in_ωB97M-V": {"set_by": "the products' parting", "ΔH_kJ_per_mol": 590, "log10_of_the_prefactor_of_exp(−ΔH/RT)_per_s": 19.3}}}, "species": [{"species": "BH2(OEt)", "name": "ethoxyborane", "formula": "C2H7BO", "spin": "singlet", "starts_relaxed": {"by the learned potential": 32, "by DFT, until clearly higher": 1}, "in_PBE0-D3(BJ)": {"bonds_to_the_centre": [{"ligand": "H", "count": 2, "distances_Å": {"B–H": 1.196}, "bond_order": 0.97, "relaxed_force_constant_N_per_m": 373, "ligand's_intrinsic_charge_e": 0.01}, {"ligand": "OEt", "count": 1, "distances_Å": {"B–O": 1.338}, "bond_order": 1.31, "relaxed_force_constant_N_per_m": 709, "ligand's_intrinsic_charge_e": -0.13}], "angles_degrees": {"H–B–H": [123], "H–B–O": [117, 120]}, "centre's_charge_e": {"intrinsic": 0.15, "Bader": 2.05}, "dipole_moment_D": 1.76, "highest_filled_level_eV": -8.53, "orbital_gap_eV": 8.07, "zero_point_energy_kJ_per_mol": 242.4, "entropy_at_298_K_J_per_mol_K": 303, "strongest_harmonic_infrared_bands_[cm⁻¹,km/mol]": [[1380, 106], [1406, 92], [1441, 100], [2538, 114], [2645, 177]], "atoms_Å": "B 0.000 0.000 0.000; H 0.635 -0.488 -0.888; H -0.815 -0.617 0.634; C 0.513 2.376 2.401; C -0.454 1.975 1.316; O 0.231 1.289 0.276; H -0.004 2.950 3.172; H 1.316 2.991 1.993; H 0.957 1.496 2.869; H -1.249 1.335 1.712; H -0.916 2.857 0.866"}}, {"species": "BH2", "name": "boron dihydride", "formula": "H2B", "spin": "doublet", "⟨S²⟩_in_ωB97M-V": 0.751, "starts_relaxed": {"by the learned potential": 8, "by DFT, until clearly higher": 3}, "in_PBE0-D3(BJ)": {"bonds_to_the_centre": [{"ligand": "H", "count": 2, "distances_Å": {"B–H": 1.191}, "bond_order": 1.0, "relaxed_force_constant_N_per_m": 385, "ligand's_intrinsic_charge_e": 0.03}], "angles_degrees": {"H–B–H": [129]}, "centre's_charge_e": {"intrinsic": -0.07, "Bader": 1.27}, "centre's_intrinsic_spin_population": 1.02, "dipole_moment_D": 0.5, "highest_filled_level_eV": -6.16, "orbital_gap_eV": 3.82, "zero_point_energy_kJ_per_mol": 37.8, "entropy_at_298_K_J_per_mol_K": 194, "strongest_harmonic_infrared_bands_[cm⁻¹,km/mol]": [[978, 8], [2583, 14], [2755, 93]], "atoms_Å": "B 0.000 0.000 0.000; H -1.164 -0.142 0.206; H 0.718 -0.601 -0.736"}}, {"species": "OEt", "name": "ethoxyl radical", "formula": "C2H5O", "smiles": "CC[O]", "spin": "doublet", "⟨S²⟩_in_ωB97M-V": 0.754}], "run_times": ["search over shapes, conformers and spins, with the learned potential OrbMol-v2, 3 runs (3 to 11 atoms): 11 to 32 s each on 4 vCPUs (AMD EPYC).", "PBE0-D3(BJ) relaxations and vibrations, in the DFT code, 3 runs (3 to 11 atoms): 30 to 57 s each on 4 vCPUs (AMD EPYC).", "single points in four functionals, with PBE0's charges and bond orders, in the DFT code, 3 runs (3 to 11 atoms): 19 to 55 s each on 4 vCPUs (AMD EPYC).", "CCSD(T) in a triple-zeta basis, and MP2 in a quadruple-zeta one, in the DFT code, 2 runs (8 to 11 atoms): 27 to 28 s each on 8 vCPUs (AMD EPYC).", "CCSD(T) in a triple-zeta basis, and MP2 in a quadruple-zeta one, in the DFT code (3 atoms): 8 s on 4 vCPUs (AMD EPYC).", "PBE0-D3(BJ) single points of the two unrelaxed fragments, in the DFT code (8 atoms): 5 s on 4 vCPUs (AMD EPYC)."]}